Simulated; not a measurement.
{"formula": "RbIn2NpCl6", "space_group": "R3", "property": "Bader charges", "method": {"name": "r²SCAN+U (U = 1 eV on Np), with Bader's analysis of the density", "program": "our DFT code", "known_error": "In our tests on over 100 crystals, our DFT code's and VASP's mean charges of an element differed by 0.01 e in the median, and by about 0.3 e at most, in perchlorates, where our DFT code's match a calculation with all the electrons."}, "notes": ["A Bader charge is not an oxidation state: in a salt it's usually smaller, and in an alloy it also counts how the atoms share the space.", "Our own script averages the atoms' charges, and gives any maximum of the density on a bond between two like atoms of a non-metal or metalloid to those atoms.", "The values leave out spin–orbit coupling.", "The remaining notes are on the crystal's structure and ground state.", "The ground state's moments on neptunium are the spins alone, without the orbital moments that spin–orbit coupling brings. The real moments on neptunium, and their order, may be quite different, or they may vanish.", "r²SCAN+U can choose the wrong magnetic order, or give one to a crystal that really has none."], "caution": "The crystal's structure or ground state is in some doubt; see the notes after the results.", "structure": {"cell": {"a": 8, "c": 19.24}, "sites": [["Rb", "3a", 0, 0, 0], ["In", "3a", 0, 0, 0.2207], ["In", "3a", 0, 0, 0.7291], ["Np", "3a", 0, 0, 0.517], ["Cl", "9b", 0.0763, 0.3411, 0.1135], ["Cl", "9b", 0.079, 0.6737, 0.2816]], "relaxed_in": "r²SCAN+U (U = 1 eV on Np)", "starting_structure": "a calculated one from the Alexandria database"}, "values": {"mean_charges_e": {"Rb": 0.88, "In": 0.8, "Np": 2.1, "Cl": -0.76}, "mean_basin_volumes_Å3": {"Rb": 28.1, "In": 34.1, "Np": 21.8, "Cl": 36.2}}, "ground_state": {"method": "r²SCAN+U", "program": "our DFT code", "energy_above_hull_meV_per_atom": 60, "magnetic_order": "ferromagnetic", "kind_of_order_is_decided_in_this_method": false}, "notes_on_the_results": {"notes": ["The basins leave out 6% of the cell, where the density is under 0.001 electrons per bohr³.", "The remaining notes are on the crystal's structure and ground state.", "The magnetic order is undecided, since the lowest states are too close to rank with confidence. The spins lie 7.9 Å or more apart and hardly couple, so they would be paramagnetic at all but the lowest temperatures."]}, "run_times": {"this_property": ["Our DFT code, r²SCAN+U single point with Bader charges (10 atoms, 128 k-points, spin-polarised): 26 s on 16 vCPUs (Intel Xeon)."]}}